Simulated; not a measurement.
{"series": "the vacancy at site 70 in a stack of Si₀.₇₅Ge₀.₂₅ on Si(001), and in stacks of the same bonding, by the alloy's share of Ge", "what_changes": "the alloy's share of Ge", "about": "These values are gathered from the members' own records, and the series may have further members that aren't given here. A pair of members is compared in the methods that have both. The methods disagree on it if two put it in opposite orders, each by more than any stated margin, and it's otherwise too close to tell if one is within that margin. Signs are counted likewise. A percentage is null where the mean size is within the margin. Agreement between methods doesn't show that they're right.", "quantities": [{"quantity": "the level +1/0, in eV over the valence edge that each member names", "methods_and_checks": ["Plane-wave PAW DFT, with waves that fade out about a cutoff of 510 eV and end at 561, the one k-point (¼, ¼, ¼) and 0.01 eV of Gaussian smearing. The meta-GGA r²SCAN and the screened hybrid HSE06 each relaxed all the atoms, at a fixed lattice. Each cell is a periodic stack of 200 to 350 atoms or so, and a charge's images are corrected for in a model of layered dielectrics. Each charge has the lowest form that a search found near that site with the charge kept at the defect. Where a level lies outside the stack's gap, one of its charges is only metastable, and may lie several eV over a form that gives its carrier to the bands. A layer's band edges are calculated apart, in the same functional on a k-mesh, and lined up by the potential at its inner atoms. They are the bulk material's, and lack a thin layer's confinement, though a monolayer's are those of the lone sheet. A crystal's have r²SCAN's shift from spin–orbit coupling, which nothing else has, and a glass's lie in the tails of its bands. Against 10 measured levels of dangling bonds at Si and SiC under SiO₂, HSE06 was 0.58 eV off on average (28% of the gap). That failed our check, as it did no better between like cases than predicting no change. On Si its +1/0 levels were on average 0.31 eV too low (28%), and its 0/−1 levels 0.13 eV too high (12%). On SiC those of a C adatom over a second-layer C, which may not be the measured centre, were 2.01 eV too high (62%). Against 46 measured levels of main-group defects in bulk crystals, placed in the middle of such stacks' channels, HSE06 gave a value for 43, and was 0.13 eV off on average (7% of the gap). That missed our marks, but beat predicting no change between like cases. Against 24 measured levels of transition metals placed likewise, HSE06 was 0.18 eV off on average (13% of the gap). That passed our check. Against 7 measured valence offsets of heterojunctions, HSE06 was 0.12 eV off on average (23% of their size). That missed our marks, but beat predicting no change between like cases. HSE06's isotropic hyperfine couplings were a median of 22% from 9 measured ones. That missed our marks, but beat predicting no change between like cases."], "members": [{"member": "25%: a vacancy of Ge, 7.6 Å into the Si₀.₇₅Ge₀.₂₅ from interface 1, the (001) interface of Si₀.₇₅Ge₀.₂₅ under Si (at Ge70, which was bonded to two Ge and two Si), from the valence edge of Si₀.₇₅Ge₀.₂₅", "note": "In r²SCAN charge −2 lies 0.12 eV lower, by its relaxation alone, once the defect has moved to a site nearby, which isn't counted here.", "HSE06": -0.11, "HISS": 0.11, "TASK": -0.21, "r²SCAN": -0.17}, {"member": "50%: a vacancy of Ge, 7.7 Å into the Si₀.₅Ge₀.₅ from interface 1, the (001) interface of Si₀.₅Ge₀.₅ under Si (at Ge70, which was bonded to three Ge and one Si), from the valence edge of Si₀.₅Ge₀.₅", "note": "In r²SCAN charge 0 lies 0.13 eV lower, by its relaxation alone, once the defect has moved to a site nearby, which isn't counted here. In r²SCAN charge −1 lies 0.17 eV lower, by its relaxation alone, once the defect has moved to a site nearby, which isn't counted here. In HSE06's charge −2 a neighbouring Ge has moved into the vacant site and left its own, which makes another defect. So a level between such a charge and another joins two different defects.", "HSE06": -0.39, "HISS": -0.23, "TASK": -0.45, "r²SCAN": -0.41}], "agreement": {"margin": 0.05, "HISS against HSE06": {"on_each_member's_sign": {"agree": 1, "disagree": 1}, "on_each_pair's_order": {"agree": 1, "disagree": 0}, "mean_difference": 0.19, "mean_absolute_difference_as_percent_of_the_mean_size": 76.0, "mean_absolute_difference_in_changes_between_members_as_percent_of_their_mean_size": 21.4}, "TASK against HSE06": {"on_each_member's_sign": {"agree": 2, "disagree": 0}, "on_each_pair's_order": {"agree": 1, "disagree": 0}, "mean_difference": -0.08, "mean_absolute_difference_as_percent_of_the_mean_size": 32.0, "mean_absolute_difference_in_changes_between_members_as_percent_of_their_mean_size": 14.3}, "r²SCAN against HSE06": {"on_each_member's_sign": {"agree": 2, "disagree": 0}, "on_each_pair's_order": {"agree": 1, "disagree": 0}, "mean_difference": -0.04, "mean_absolute_difference_as_percent_of_the_mean_size": 16.0, "mean_absolute_difference_in_changes_between_members_as_percent_of_their_mean_size": 14.3}}}, {"quantity": "the level 0/−1, in eV over the valence edge that each member names", "methods_and_checks": ["Plane-wave PAW DFT, with waves that fade out about a cutoff of 510 eV and end at 561, the one k-point (¼, ¼, ¼) and 0.01 eV of Gaussian smearing. The meta-GGA r²SCAN and the screened hybrid HSE06 each relaxed all the atoms, at a fixed lattice. Each cell is a periodic stack of 200 to 350 atoms or so, and a charge's images are corrected for in a model of layered dielectrics. Each charge has the lowest form that a search found near that site with the charge kept at the defect. Where a level lies outside the stack's gap, one of its charges is only metastable, and may lie several eV over a form that gives its carrier to the bands. A layer's band edges are calculated apart, in the same functional on a k-mesh, and lined up by the potential at its inner atoms. They are the bulk material's, and lack a thin layer's confinement, though a monolayer's are those of the lone sheet. A crystal's have r²SCAN's shift from spin–orbit coupling, which nothing else has, and a glass's lie in the tails of its bands. Against 10 measured levels of dangling bonds at Si and SiC under SiO₂, HSE06 was 0.58 eV off on average (28% of the gap). That failed our check, as it did no better between like cases than predicting no change. On Si its +1/0 levels were on average 0.31 eV too low (28%), and its 0/−1 levels 0.13 eV too high (12%). On SiC those of a C adatom over a second-layer C, which may not be the measured centre, were 2.01 eV too high (62%). Against 46 measured levels of main-group defects in bulk crystals, placed in the middle of such stacks' channels, HSE06 gave a value for 43, and was 0.13 eV off on average (7% of the gap). That missed our marks, but beat predicting no change between like cases. Against 24 measured levels of transition metals placed likewise, HSE06 was 0.18 eV off on average (13% of the gap). That passed our check. Against 7 measured valence offsets of heterojunctions, HSE06 was 0.12 eV off on average (23% of their size). That missed our marks, but beat predicting no change between like cases. HSE06's isotropic hyperfine couplings were a median of 22% from 9 measured ones. That missed our marks, but beat predicting no change between like cases."], "members": [{"member": "25%: a vacancy of Ge, 7.6 Å into the Si₀.₇₅Ge₀.₂₅ from interface 1, the (001) interface of Si₀.₇₅Ge₀.₂₅ under Si (at Ge70, which was bonded to two Ge and two Si), from the valence edge of Si₀.₇₅Ge₀.₂₅", "note": "In r²SCAN charge −2 lies 0.12 eV lower, by its relaxation alone, once the defect has moved to a site nearby, which isn't counted here.", "HSE06": 0.47, "HISS": 0.61, "TASK": 0.34, "r²SCAN": 0.26}, {"member": "50%: a vacancy of Ge, 7.7 Å into the Si₀.₅Ge₀.₅ from interface 1, the (001) interface of Si₀.₅Ge₀.₅ under Si (at Ge70, which was bonded to three Ge and one Si), from the valence edge of Si₀.₅Ge₀.₅", "note": "In r²SCAN charge 0 lies 0.13 eV lower, by its relaxation alone, once the defect has moved to a site nearby, which isn't counted here. In r²SCAN charge −1 lies 0.17 eV lower, by its relaxation alone, once the defect has moved to a site nearby, which isn't counted here. In HSE06's charge −2 a neighbouring Ge has moved into the vacant site and left its own, which makes another defect. So a level between such a charge and another joins two different defects.", "HSE06": 0.28, "HISS": 0.41, "TASK": 0.19, "r²SCAN": 0.1}, {"member": "100%: a vacancy of Ge, 8.0 Å into the Ge from interface 1, the (001) interface of Ge under Si (at Ge70, which was bonded to four Ge), from the valence edge of Ge", "HSE06": 0.08, "HISS": 0.22, "TASK": -0.02, "r²SCAN": -0.12}], "agreement": {"margin": 0.05, "HISS against HSE06": {"on_each_member's_sign": {"agree": 3, "disagree": 0}, "on_each_pair's_order": {"agree": 3, "disagree": 0}, "mean_difference": 0.137, "mean_absolute_difference_as_percent_of_the_mean_size": 49.4, "mean_absolute_difference_in_changes_between_members_as_percent_of_their_mean_size": 2.6}, "TASK against HSE06": {"on_each_member's_sign": {"agree": 2, "disagree": 0, "too_close_to_tell": 1}, "on_each_pair's_order": {"agree": 3, "disagree": 0}, "mean_difference": -0.107, "mean_absolute_difference_as_percent_of_the_mean_size": 38.6, "mean_absolute_difference_in_changes_between_members_as_percent_of_their_mean_size": 10.3}, "r²SCAN against HSE06": {"on_each_member's_sign": {"agree": 2, "disagree": 1}, "on_each_pair's_order": {"agree": 3, "disagree": 0}, "mean_difference": -0.197, "mean_absolute_difference_as_percent_of_the_mean_size": 71.1, "mean_absolute_difference_in_changes_between_members_as_percent_of_their_mean_size": 7.7}}}, {"quantity": "the level −1/−2, in eV over the valence edge that each member names", "methods_and_checks": ["Plane-wave PAW DFT, with waves that fade out about a cutoff of 510 eV and end at 561, the one k-point (¼, ¼, ¼) and 0.01 eV of Gaussian smearing. The meta-GGA r²SCAN and the screened hybrid HSE06 each relaxed all the atoms, at a fixed lattice. Each cell is a periodic stack of 200 to 350 atoms or so, and a charge's images are corrected for in a model of layered dielectrics. Each charge has the lowest form that a search found near that site with the charge kept at the defect. Where a level lies outside the stack's gap, one of its charges is only metastable, and may lie several eV over a form that gives its carrier to the bands. A layer's band edges are calculated apart, in the same functional on a k-mesh, and lined up by the potential at its inner atoms. They are the bulk material's, and lack a thin layer's confinement, though a monolayer's are those of the lone sheet. A crystal's have r²SCAN's shift from spin–orbit coupling, which nothing else has, and a glass's lie in the tails of its bands. Against 10 measured levels of dangling bonds at Si and SiC under SiO₂, HSE06 was 0.58 eV off on average (28% of the gap). That failed our check, as it did no better between like cases than predicting no change. On Si its +1/0 levels were on average 0.31 eV too low (28%), and its 0/−1 levels 0.13 eV too high (12%). On SiC those of a C adatom over a second-layer C, which may not be the measured centre, were 2.01 eV too high (62%). Against 46 measured levels of main-group defects in bulk crystals, placed in the middle of such stacks' channels, HSE06 gave a value for 43, and was 0.13 eV off on average (7% of the gap). That missed our marks, but beat predicting no change between like cases. Against 24 measured levels of transition metals placed likewise, HSE06 was 0.18 eV off on average (13% of the gap). That passed our check. Against 7 measured valence offsets of heterojunctions, HSE06 was 0.12 eV off on average (23% of their size). That missed our marks, but beat predicting no change between like cases. HSE06's isotropic hyperfine couplings were a median of 22% from 9 measured ones. That missed our marks, but beat predicting no change between like cases."], "members": [{"member": "25%: a vacancy of Ge, 7.6 Å into the Si₀.₇₅Ge₀.₂₅ from interface 1, the (001) interface of Si₀.₇₅Ge₀.₂₅ under Si (at Ge70, which was bonded to two Ge and two Si), from the valence edge of Si₀.₇₅Ge₀.₂₅", "note": "In r²SCAN charge −2 lies 0.12 eV lower, by its relaxation alone, once the defect has moved to a site nearby, which isn't counted here.", "HSE06": 0.58, "HISS": 0.88, "TASK": 0.34, "r²SCAN": 0.34}, {"member": "50%: a vacancy of Ge, 7.7 Å into the Si₀.₅Ge₀.₅ from interface 1, the (001) interface of Si₀.₅Ge₀.₅ under Si (at Ge70, which was bonded to three Ge and one Si), from the valence edge of Si₀.₅Ge₀.₅", "note": "In r²SCAN charge 0 lies 0.13 eV lower, by its relaxation alone, once the defect has moved to a site nearby, which isn't counted here. In r²SCAN charge −1 lies 0.17 eV lower, by its relaxation alone, once the defect has moved to a site nearby, which isn't counted here. In HSE06's charge −2 a neighbouring Ge has moved into the vacant site and left its own, which makes another defect. So a level between such a charge and another joins two different defects.", "HSE06": 0.4, "HISS": 0.67, "TASK": 0.3, "r²SCAN": 0.19}, {"member": "100%: a vacancy of Ge, 8.0 Å into the Ge from interface 1, the (001) interface of Ge under Si (at Ge70, which was bonded to four Ge), from the valence edge of Ge", "HSE06": 0.27, "HISS": 0.49, "TASK": 0.24, "r²SCAN": 0.06}], "agreement": {"margin": 0.05, "HISS against HSE06": {"on_each_member's_sign": {"agree": 3, "disagree": 0}, "on_each_pair's_order": {"agree": 3, "disagree": 0}, "mean_difference": 0.263, "mean_absolute_difference_as_percent_of_the_mean_size": 63.2, "mean_absolute_difference_in_changes_between_members_as_percent_of_their_mean_size": 25.8}, "TASK against HSE06": {"on_each_member's_sign": {"agree": 3, "disagree": 0}, "on_each_pair's_order": {"agree": 2, "disagree": 0, "too_close_to_tell": 1}, "mean_difference": -0.123, "mean_absolute_difference_as_percent_of_the_mean_size": 29.6, "mean_absolute_difference_in_changes_between_members_as_percent_of_their_mean_size": 67.7}, "r²SCAN against HSE06": {"on_each_member's_sign": {"agree": 3, "disagree": 0}, "on_each_pair's_order": {"agree": 3, "disagree": 0}, "mean_difference": -0.22, "mean_absolute_difference_as_percent_of_the_mean_size": 52.8, "mean_absolute_difference_in_changes_between_members_as_percent_of_their_mean_size": 9.7}}}, {"quantity": "the formation energy of charge +1, in eV, with atoms exchanged with their elements and the Fermi level at the valence edge that each member names", "methods_and_checks": ["Plane-wave PAW DFT, with waves that fade out about a cutoff of 510 eV and end at 561, the one k-point (¼, ¼, ¼) and 0.01 eV of Gaussian smearing. The meta-GGA r²SCAN and the screened hybrid HSE06 each relaxed all the atoms, at a fixed lattice. Each cell is a periodic stack of 200 to 350 atoms or so, and a charge's images are corrected for in a model of layered dielectrics. Each charge has the lowest form that a search found near that site with the charge kept at the defect. Where a level lies outside the stack's gap, one of its charges is only metastable, and may lie several eV over a form that gives its carrier to the bands. A layer's band edges are calculated apart, in the same functional on a k-mesh, and lined up by the potential at its inner atoms. They are the bulk material's, and lack a thin layer's confinement, though a monolayer's are those of the lone sheet. A crystal's have r²SCAN's shift from spin–orbit coupling, which nothing else has, and a glass's lie in the tails of its bands. Against 10 measured levels of dangling bonds at Si and SiC under SiO₂, HSE06 was 0.58 eV off on average (28% of the gap). That failed our check, as it did no better between like cases than predicting no change. On Si its +1/0 levels were on average 0.31 eV too low (28%), and its 0/−1 levels 0.13 eV too high (12%). On SiC those of a C adatom over a second-layer C, which may not be the measured centre, were 2.01 eV too high (62%). Against 46 measured levels of main-group defects in bulk crystals, placed in the middle of such stacks' channels, HSE06 gave a value for 43, and was 0.13 eV off on average (7% of the gap). That missed our marks, but beat predicting no change between like cases. Against 24 measured levels of transition metals placed likewise, HSE06 was 0.18 eV off on average (13% of the gap). That passed our check. Against 7 measured valence offsets of heterojunctions, HSE06 was 0.12 eV off on average (23% of their size). That missed our marks, but beat predicting no change between like cases. HSE06's isotropic hyperfine couplings were a median of 22% from 9 measured ones. That missed our marks, but beat predicting no change between like cases."], "members": [{"member": "25%: a vacancy of Ge, 7.6 Å into the Si₀.₇₅Ge₀.₂₅ from interface 1, the (001) interface of Si₀.₇₅Ge₀.₂₅ under Si (at Ge70, which was bonded to two Ge and two Si), from the valence edge of Si₀.₇₅Ge₀.₂₅", "note": "In r²SCAN charge −2 lies 0.12 eV lower, by its relaxation alone, once the defect has moved to a site nearby, which isn't counted here.", "HSE06": 3.64, "HISS": 4.08, "r²SCAN": 3.53}, {"member": "50%: a vacancy of Ge, 7.7 Å into the Si₀.₅Ge₀.₅ from interface 1, the (001) interface of Si₀.₅Ge₀.₅ under Si (at Ge70, which was bonded to three Ge and one Si), from the valence edge of Si₀.₅Ge₀.₅", "note": "In r²SCAN charge 0 lies 0.13 eV lower, by its relaxation alone, once the defect has moved to a site nearby, which isn't counted here. In r²SCAN charge −1 lies 0.17 eV lower, by its relaxation alone, once the defect has moved to a site nearby, which isn't counted here. In HSE06's charge −2 a neighbouring Ge has moved into the vacant site and left its own, which makes another defect. So a level between such a charge and another joins two different defects.", "HSE06": 3.34, "HISS": 3.88, "r²SCAN": 3.2}], "agreement": {"margin": 0.05, "all methods": {"on_each_member's_sign": {"agree": 2, "disagree": 0}, "on_each_pair's_order": {"agree": 1, "disagree": 0}}, "HISS against HSE06": {"on_each_member's_sign": {"agree": 2, "disagree": 0}, "on_each_pair's_order": {"agree": 1, "disagree": 0}, "mean_difference": 0.49, "mean_absolute_difference_as_percent_of_the_mean_size": 14.0, "mean_absolute_difference_in_changes_between_members_as_percent_of_their_mean_size": 33.3}, "r²SCAN against HSE06": {"on_each_member's_sign": {"agree": 2, "disagree": 0}, "on_each_pair's_order": {"agree": 1, "disagree": 0}, "mean_difference": -0.125, "mean_absolute_difference_as_percent_of_the_mean_size": 3.6, "mean_absolute_difference_in_changes_between_members_as_percent_of_their_mean_size": 10.0}}}, {"quantity": "the formation energy of charge 0, in eV, with atoms exchanged with their elements", "methods_and_checks": ["Plane-wave PAW DFT, with waves that fade out about a cutoff of 510 eV and end at 561, the one k-point (¼, ¼, ¼) and 0.01 eV of Gaussian smearing. The meta-GGA r²SCAN and the screened hybrid HSE06 each relaxed all the atoms, at a fixed lattice. Each cell is a periodic stack of 200 to 350 atoms or so, and a charge's images are corrected for in a model of layered dielectrics. Each charge has the lowest form that a search found near that site with the charge kept at the defect. Where a level lies outside the stack's gap, one of its charges is only metastable, and may lie several eV over a form that gives its carrier to the bands. A layer's band edges are calculated apart, in the same functional on a k-mesh, and lined up by the potential at its inner atoms. They are the bulk material's, and lack a thin layer's confinement, though a monolayer's are those of the lone sheet. A crystal's have r²SCAN's shift from spin–orbit coupling, which nothing else has, and a glass's lie in the tails of its bands. Against 10 measured levels of dangling bonds at Si and SiC under SiO₂, HSE06 was 0.58 eV off on average (28% of the gap). That failed our check, as it did no better between like cases than predicting no change. On Si its +1/0 levels were on average 0.31 eV too low (28%), and its 0/−1 levels 0.13 eV too high (12%). On SiC those of a C adatom over a second-layer C, which may not be the measured centre, were 2.01 eV too high (62%). Against 46 measured levels of main-group defects in bulk crystals, placed in the middle of such stacks' channels, HSE06 gave a value for 43, and was 0.13 eV off on average (7% of the gap). That missed our marks, but beat predicting no change between like cases. Against 24 measured levels of transition metals placed likewise, HSE06 was 0.18 eV off on average (13% of the gap). That passed our check. Against 7 measured valence offsets of heterojunctions, HSE06 was 0.12 eV off on average (23% of their size). That missed our marks, but beat predicting no change between like cases. HSE06's isotropic hyperfine couplings were a median of 22% from 9 measured ones. That missed our marks, but beat predicting no change between like cases."], "members": [{"member": "25%: a vacancy of Ge, 7.6 Å into the Si₀.₇₅Ge₀.₂₅ from interface 1, the (001) interface of Si₀.₇₅Ge₀.₂₅ under Si (at Ge70, which was bonded to two Ge and two Si), from the valence edge of Si₀.₇₅Ge₀.₂₅", "note": "In r²SCAN charge −2 lies 0.12 eV lower, by its relaxation alone, once the defect has moved to a site nearby, which isn't counted here.", "HSE06": 3.53, "HISS": 4.19, "r²SCAN": 3.35}, {"member": "50%: a vacancy of Ge, 7.7 Å into the Si₀.₅Ge₀.₅ from interface 1, the (001) interface of Si₀.₅Ge₀.₅ under Si (at Ge70, which was bonded to three Ge and one Si), from the valence edge of Si₀.₅Ge₀.₅", "note": "In r²SCAN charge 0 lies 0.13 eV lower, by its relaxation alone, once the defect has moved to a site nearby, which isn't counted here. In r²SCAN charge −1 lies 0.17 eV lower, by its relaxation alone, once the defect has moved to a site nearby, which isn't counted here. In HSE06's charge −2 a neighbouring Ge has moved into the vacant site and left its own, which makes another defect. So a level between such a charge and another joins two different defects.", "HSE06": 2.95, "HISS": 3.65, "r²SCAN": 2.79}, {"member": "100%: a vacancy of Ge, 8.0 Å into the Ge from interface 1, the (001) interface of Ge under Si (at Ge70, which was bonded to four Ge), from the valence edge of Ge", "HSE06": 1.68, "HISS": 2.45, "r²SCAN": 1.58}], "agreement": {"margin": 0.05, "all methods": {"on_each_member's_sign": {"agree": 3, "disagree": 0}, "on_each_pair's_order": {"agree": 3, "disagree": 0}}, "HISS against HSE06": {"on_each_member's_sign": {"agree": 3, "disagree": 0}, "on_each_pair's_order": {"agree": 3, "disagree": 0}, "mean_difference": 0.71, "mean_absolute_difference_as_percent_of_the_mean_size": 26.1, "mean_absolute_difference_in_changes_between_members_as_percent_of_their_mean_size": 5.9}, "r²SCAN against HSE06": {"on_each_member's_sign": {"agree": 3, "disagree": 0}, "on_each_pair's_order": {"agree": 3, "disagree": 0}, "mean_difference": -0.147, "mean_absolute_difference_as_percent_of_the_mean_size": 5.4, "mean_absolute_difference_in_changes_between_members_as_percent_of_their_mean_size": 4.3}}}, {"quantity": "the formation energy of charge −1, in eV, with atoms exchanged with their elements and the Fermi level at the valence edge that each member names", "methods_and_checks": ["Plane-wave PAW DFT, with waves that fade out about a cutoff of 510 eV and end at 561, the one k-point (¼, ¼, ¼) and 0.01 eV of Gaussian smearing. The meta-GGA r²SCAN and the screened hybrid HSE06 each relaxed all the atoms, at a fixed lattice. Each cell is a periodic stack of 200 to 350 atoms or so, and a charge's images are corrected for in a model of layered dielectrics. Each charge has the lowest form that a search found near that site with the charge kept at the defect. Where a level lies outside the stack's gap, one of its charges is only metastable, and may lie several eV over a form that gives its carrier to the bands. A layer's band edges are calculated apart, in the same functional on a k-mesh, and lined up by the potential at its inner atoms. They are the bulk material's, and lack a thin layer's confinement, though a monolayer's are those of the lone sheet. A crystal's have r²SCAN's shift from spin–orbit coupling, which nothing else has, and a glass's lie in the tails of its bands. Against 10 measured levels of dangling bonds at Si and SiC under SiO₂, HSE06 was 0.58 eV off on average (28% of the gap). That failed our check, as it did no better between like cases than predicting no change. On Si its +1/0 levels were on average 0.31 eV too low (28%), and its 0/−1 levels 0.13 eV too high (12%). On SiC those of a C adatom over a second-layer C, which may not be the measured centre, were 2.01 eV too high (62%). Against 46 measured levels of main-group defects in bulk crystals, placed in the middle of such stacks' channels, HSE06 gave a value for 43, and was 0.13 eV off on average (7% of the gap). That missed our marks, but beat predicting no change between like cases. Against 24 measured levels of transition metals placed likewise, HSE06 was 0.18 eV off on average (13% of the gap). That passed our check. Against 7 measured valence offsets of heterojunctions, HSE06 was 0.12 eV off on average (23% of their size). That missed our marks, but beat predicting no change between like cases. HSE06's isotropic hyperfine couplings were a median of 22% from 9 measured ones. That missed our marks, but beat predicting no change between like cases."], "members": [{"member": "25%: a vacancy of Ge, 7.6 Å into the Si₀.₇₅Ge₀.₂₅ from interface 1, the (001) interface of Si₀.₇₅Ge₀.₂₅ under Si (at Ge70, which was bonded to two Ge and two Si), from the valence edge of Si₀.₇₅Ge₀.₂₅", "note": "In r²SCAN charge −2 lies 0.12 eV lower, by its relaxation alone, once the defect has moved to a site nearby, which isn't counted here.", "HSE06": 4.0, "HISS": 4.8, "r²SCAN": 3.62}, {"member": "50%: a vacancy of Ge, 7.7 Å into the Si₀.₅Ge₀.₅ from interface 1, the (001) interface of Si₀.₅Ge₀.₅ under Si (at Ge70, which was bonded to three Ge and one Si), from the valence edge of Si₀.₅Ge₀.₅", "note": "In r²SCAN charge 0 lies 0.13 eV lower, by its relaxation alone, once the defect has moved to a site nearby, which isn't counted here. In r²SCAN charge −1 lies 0.17 eV lower, by its relaxation alone, once the defect has moved to a site nearby, which isn't counted here. In HSE06's charge −2 a neighbouring Ge has moved into the vacant site and left its own, which makes another defect. So a level between such a charge and another joins two different defects.", "HSE06": 3.24, "HISS": 4.06, "r²SCAN": 2.89}, {"member": "100%: a vacancy of Ge, 8.0 Å into the Ge from interface 1, the (001) interface of Ge under Si (at Ge70, which was bonded to four Ge), from the valence edge of Ge", "HSE06": 1.76, "HISS": 2.68, "r²SCAN": 1.46}], "agreement": {"margin": 0.05, "all methods": {"on_each_member's_sign": {"agree": 3, "disagree": 0}, "on_each_pair's_order": {"agree": 3, "disagree": 0}}, "HISS against HSE06": {"on_each_member's_sign": {"agree": 3, "disagree": 0}, "on_each_pair's_order": {"agree": 3, "disagree": 0}, "mean_difference": 0.847, "mean_absolute_difference_as_percent_of_the_mean_size": 28.2, "mean_absolute_difference_in_changes_between_members_as_percent_of_their_mean_size": 5.4}, "r²SCAN against HSE06": {"on_each_member's_sign": {"agree": 3, "disagree": 0}, "on_each_pair's_order": {"agree": 3, "disagree": 0}, "mean_difference": -0.343, "mean_absolute_difference_as_percent_of_the_mean_size": 11.4, "mean_absolute_difference_in_changes_between_members_as_percent_of_their_mean_size": 3.6}}}, {"quantity": "the formation energy of charge −2, in eV, with atoms exchanged with their elements and the Fermi level at the valence edge that each member names", "methods_and_checks": ["Plane-wave PAW DFT, with waves that fade out about a cutoff of 510 eV and end at 561, the one k-point (¼, ¼, ¼) and 0.01 eV of Gaussian smearing. The meta-GGA r²SCAN and the screened hybrid HSE06 each relaxed all the atoms, at a fixed lattice. Each cell is a periodic stack of 200 to 350 atoms or so, and a charge's images are corrected for in a model of layered dielectrics. Each charge has the lowest form that a search found near that site with the charge kept at the defect. Where a level lies outside the stack's gap, one of its charges is only metastable, and may lie several eV over a form that gives its carrier to the bands. A layer's band edges are calculated apart, in the same functional on a k-mesh, and lined up by the potential at its inner atoms. They are the bulk material's, and lack a thin layer's confinement, though a monolayer's are those of the lone sheet. A crystal's have r²SCAN's shift from spin–orbit coupling, which nothing else has, and a glass's lie in the tails of its bands. Against 10 measured levels of dangling bonds at Si and SiC under SiO₂, HSE06 was 0.58 eV off on average (28% of the gap). That failed our check, as it did no better between like cases than predicting no change. On Si its +1/0 levels were on average 0.31 eV too low (28%), and its 0/−1 levels 0.13 eV too high (12%). On SiC those of a C adatom over a second-layer C, which may not be the measured centre, were 2.01 eV too high (62%). Against 46 measured levels of main-group defects in bulk crystals, placed in the middle of such stacks' channels, HSE06 gave a value for 43, and was 0.13 eV off on average (7% of the gap). That missed our marks, but beat predicting no change between like cases. Against 24 measured levels of transition metals placed likewise, HSE06 was 0.18 eV off on average (13% of the gap). That passed our check. Against 7 measured valence offsets of heterojunctions, HSE06 was 0.12 eV off on average (23% of their size). That missed our marks, but beat predicting no change between like cases. HSE06's isotropic hyperfine couplings were a median of 22% from 9 measured ones. That missed our marks, but beat predicting no change between like cases."], "members": [{"member": "25%: a vacancy of Ge, 7.6 Å into the Si₀.₇₅Ge₀.₂₅ from interface 1, the (001) interface of Si₀.₇₅Ge₀.₂₅ under Si (at Ge70, which was bonded to two Ge and two Si), from the valence edge of Si₀.₇₅Ge₀.₂₅", "note": "In r²SCAN charge −2 lies 0.12 eV lower, by its relaxation alone, once the defect has moved to a site nearby, which isn't counted here.", "HSE06": 4.58, "HISS": 5.69, "r²SCAN": 3.96}, {"member": "50%: a vacancy of Ge, 7.7 Å into the Si₀.₅Ge₀.₅ from interface 1, the (001) interface of Si₀.₅Ge₀.₅ under Si (at Ge70, which was bonded to three Ge and one Si), from the valence edge of Si₀.₅Ge₀.₅", "note": "In r²SCAN charge 0 lies 0.13 eV lower, by its relaxation alone, once the defect has moved to a site nearby, which isn't counted here. In r²SCAN charge −1 lies 0.17 eV lower, by its relaxation alone, once the defect has moved to a site nearby, which isn't counted here. In HSE06's charge −2 a neighbouring Ge has moved into the vacant site and left its own, which makes another defect. So a level between such a charge and another joins two different defects.", "HSE06": 3.63, "HISS": 4.73, "r²SCAN": 3.08}, {"member": "100%: a vacancy of Ge, 8.0 Å into the Ge from interface 1, the (001) interface of Ge under Si (at Ge70, which was bonded to four Ge), from the valence edge of Ge", "HSE06": 2.03, "HISS": 3.17, "r²SCAN": 1.52}], "agreement": {"margin": 0.05, "all methods": {"on_each_member's_sign": {"agree": 3, "disagree": 0}, "on_each_pair's_order": {"agree": 3, "disagree": 0}}, "HISS against HSE06": {"on_each_member's_sign": {"agree": 3, "disagree": 0}, "on_each_pair's_order": {"agree": 3, "disagree": 0}, "mean_difference": 1.12, "mean_absolute_difference_as_percent_of_the_mean_size": 32.7, "mean_absolute_difference_in_changes_between_members_as_percent_of_their_mean_size": 1.6}, "r²SCAN against HSE06": {"on_each_member's_sign": {"agree": 3, "disagree": 0}, "on_each_pair's_order": {"agree": 3, "disagree": 0}, "mean_difference": -0.56, "mean_absolute_difference_as_percent_of_the_mean_size": 16.4, "mean_absolute_difference_in_changes_between_members_as_percent_of_their_mean_size": 4.3}}}]}